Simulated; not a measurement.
{"material": "amorphous Ta₅₈Bi₁₉Ti₁₆Ba₇ oxide", "nominal_atomic_percent": {"Ba": 2.24, "Bi": 6.08, "O": 68.0, "Ta": 18.56, "Ti": 5.12}, "how_its_cells_were_made": "The learned potential PET-MAD-S 1.6 cooled 6 melts of about 97 atoms (starting temperature 3900 to 4500 K) at 86 to 99 K/ps, with its pressure corrected to DFT's, to 45% of their starting temperature, and then to 300 K in a few ps. VASP, in r²SCAN+rVV10 without spin, then relaxed each glass's atoms and volume at 0 K. Springs kept the hot anions from pairing. So fast a quench leaves more disorder than a real glass has, and the composition may really crystallise or unmix.", "cells": 6, "density": {"method": "The volume that VASP's r²SCAN+rVV10 gave after the learned potential's quench.", "known_error": "It was 4% from the measured density (root mean square) in 45 oxide glasses and dense films.", "g_per_cm3": 7.3}, "thermal_conductivity": {"method": "Calculated by the harmonic theory of Allen and Feldman, in r²SCAN+rVV10 without spin, by our plane-wave PAW DFT code. That relaxed each cell's atoms again at its volume, to 0.003 eV/Å, and found its force constants by perturbation theory, at 500 eV and Γ. They were interpolated to 4×4×4 wavevectors, with the long-ranged forces of the Born charges. A mode's diffusivity sums its couplings to the others by the heat flux, and we gave that sum's delta function a Gaussian's standard deviation of 1 to 1.1 meV, which is four spacings of the lower half of the modes. The modes have Bose–Einstein statistics, and the structure is frozen at every temperature. Anharmonicity, the long free paths of sound waves, any electrons' heat and a film's interfaces are left out.", "known_error": "It usually reads low, and it failed its check on films. For about 55 bulk oxide glasses at room temperature, it gave a median 0.8 of the measured value, and 0.65 to 1.1 for eight in ten. About a quarter of those were measured as diffusivities, which we multiplied by our own heat capacities. For 19 oxide and nitride films the median was 0.8 too, but that range was 0.5 to 1.6, and it predicted the changes between one laboratory's films no better than assuming none. In–Zn and In–Ga–Zn oxides read 0.45 to 0.75, and no oxide of Hf or Zr could be checked. Other temperatures are nearly unchecked, and the cold values can be much lower still, as Si₃N₄'s was at 100 K.", "numerical_tests": "In tests on three to fourteen oxide cells each, other k-points, a higher cutoff or HSE06 moved the value at 300 K by under 2%. Twice the atoms moved Al₂O₃'s by 2%, and SiO₂'s by −1 ± 8%. VASP's force constants, with our own sum, agreed within 3% in two cells.", "cautions": ["Some of these results are doubtful; see the notes after them."], "at_300_k_w_per_m_k": 0.647, "its_standard_error_over_the_cells": 0.02, "by_cell_at_300_k_w_per_m_k": {"1": 0.616, "2": 0.677, "3": 0.603, "4": 0.67, "5": 0.603, "6": 0.711}, "thermal_diffusivity_at_300_k_mm2_per_s": 0.294, "by_temperature_w_per_m_k": {"100 K": 0.329, "150 K": 0.447, "200 K": 0.535, "250 K": 0.599, "300 K": 0.647, "400 K": 0.707, "500 K": 0.742, "600 K": 0.764}, "notes_on_the_results": {"cautions": ["In cells 1, 2 and 6, some interpolated modes away from Γ are imaginary, and are left out."]}}, "minimum_thermal_conductivity": {"method": "Cahill and Pohl's formula, for comparison, with the speeds of sound from Voigt's averages of VASP's r²SCAN+rVV10 elastic constants. For those a learned potential proposed how the ions follow a strain.", "known_error": "For about 75 oxides and nitrides, the value at 300 K was a median 1.0 times the measured one, and 0.7 to 1.6 for eight in ten. Such cells' Young's moduli average about a fifth under the measured ones, so the speeds are probably a tenth low.", "longitudinal_and_transverse_speeds_km_per_s": [3.81, 2.04], "at_300_k_w_per_m_k": 0.7, "at_high_temperature_w_per_m_k": 0.75}, "thermodynamics": {"method": "Our harmonic sums over the same r²SCAN+rVV10 modes of our DFT code, at constant volume.", "known_error": "They weren't checked against measurements. They leave out anharmonicity, expansion, the glass transition and the configurational entropy.", "heat_capacity_j_per_g_k": {"100 K": 0.137, "150 K": 0.196, "200 K": 0.241, "250 K": 0.275, "300 K": 0.301, "400 K": 0.334, "500 K": 0.353, "600 K": 0.365}, "vibrational_entropy_at_300_k_j_per_k_and_mole_of_atoms": 21.8, "zero_point_energy_mev_per_atom": 67.4}, "vibrations": {"method": "Our sums over the same harmonic r²SCAN+rVV10 modes and Allen–Feldman diffusivities of our DFT code, with the cells pooled. A participation ratio is 1 where all atoms share a mode's energy equally.", "known_error": "They weren't checked against measurements. In four cells of various glasses, VASP's wavenumbers agreed within about 5 cm⁻¹ (root mean square). So small a cell describes the lowest band poorly, and overstates a localised mode's participation ratio.", "columns": ["per cent of the modes", "their mean diffusivity in mm²/s", "per cent of the conductivity at 300 K", "their mean participation ratio at Γ", "per cent of the infrared intensity at Γ, by the Born charges of every cell"], "by_wavenumber_per_cm": {"0 to 50": [3.6, 0.549, 8.7, 0.16, 0.2], "50 to 100": [10.4, 0.348, 16.0, 0.21, 1.4], "100 to 150": [9.2, 0.296, 11.9, 0.3, 2.3], "150 to 200": [8.4, 0.272, 9.6, 0.38, 3.7], "200 to 250": [8.3, 0.275, 9.3, 0.38, 5.6], "250 to 300": [7.4, 0.301, 8.7, 0.38, 8.1], "300 to 350": [7.3, 0.296, 8.0, 0.36, 9.3], "350 to 400": [6.5, 0.281, 6.3, 0.35, 7.6], "400 to 450": [6.1, 0.233, 4.6, 0.28, 6.6], "450 to 500": [5.4, 0.226, 3.6, 0.25, 7.8], "500 to 550": [4.3, 0.218, 2.6, 0.21, 7.9], "550 to 600": [4.0, 0.245, 2.4, 0.21, 9.4], "600 to 650": [4.4, 0.253, 2.5, 0.22, 10.3], "650 to 700": [4.0, 0.262, 2.1, 0.22, 9.7], "700 to 750": [2.2, 0.268, 1.0, 0.21, 3.5], "750 to 800": [2.0, 0.335, 1.1, 0.21, 1.9], "800 to 850": [2.3, 0.25, 0.8, 0.19, 2.0], "850 to 900": [2.2, 0.172, 0.5, 0.14, 1.6], "900 to 950": [1.4, 0.118, 0.2, 0.09, 1.0], "950 to 1000": [0.5, 0.036, 0.0, 0.05, 0.3]}}, "dielectric_response": {"method": "Perturbation theory in r²SCAN+rVV10 by our DFT code, on a shifted 2×2×2 mesh, with the ions' part from the harmonic modes at Γ. One soft mode can dominate that part in a cell, so these are medians over every cell.", "known_error": "These weren't themselves checked against measurements. In 356 oxide cells both constants were a median 2% above those of a method in VASP, whose static constant erred by about 25% against measured oxides. That one was 1.6 to 1.8 times too high for five of nine films with much La or Zr, and only 0.4 to 0.6 of the four highest measured constants, those of Nb₂O₅, SrTa₂O₆, LaLuO₃ and a bismuth borate.", "electronic_dielectric_constant": 4.48, "static_dielectric_constant": 24.8, "mean_born_charges_e": {"Ba": 2.98, "Bi": 4.5, "O": -2.52, "Ta": 6.03, "Ti": 4.86}}, "run_times": ["r²SCAN+rVV10 relaxation, perturbation theory with a field and Allen–Feldman sums in our DFT code, 6 runs (97 to 99 atoms): 576 to 678 s each on 16 vCPUs (AMD EPYC)."]}